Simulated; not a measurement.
{"formula": "Ni2ZnSi", "space_group": "Fm-3m", "property": "plasma frequency and Fermi velocity", "method": {"name": "r²SCAN", "program": "The DFT code and BoltzTraP2 26.3.1", "known_error": "In our tests on 28 metals, its plasma frequencies missed the measured ones by 13% in the median and were mostly too high, most of all in the magnets Fe and FeSn, at 1.7 and 2.6 times the measured."}, "notes": ["BoltzTraP2 interpolated the bands from 165 irreducible k-points. The sums over the Fermi surface are at 300 K, without spin–orbit coupling. The plasma frequency is Drude's, unscreened. All electrons are taken to have one mean free path λ, which isn't calculated. Correlations that make electrons heavier are left out."], "caution": "The crystal's structure or ground state is in some doubt; see the notes after the results.", "structure": {"cell": {"a": 5.625}, "sites": [["Ni", "8c", 0.25, 0.25, 0.25], ["Zn", "4a", 0, 0, 0], ["Si", "4b", 0.5, 0.5, 0.5]], "relaxed_in": "r²SCAN", "starting_structure": "a calculated one from the Alexandria database"}, "values": {"plasma_frequency_eV": 7.39, "rms_fermi_velocity_1e5_m_per_s": 7.57, "resistivity_times_mean_free_path_1e-16_ohm_m2": 6.9}, "ground_state": {"method": "r²SCAN", "program": "dft", "energy_above_hull_meV_per_atom": 59, "magnetic_order": "none"}, "notes_on_the_results": {"notes": ["On their own k-mesh, these sums have 0.41 states per eV and atom at the Fermi level.", "The remaining notes are on the crystal's structure and ground state.", "Another structure of this formula, one from Alexandria in space group P4/mmm, lies 25 meV per atom below the crystal."]}, "run_times": {"this_property": ["r²SCAN single point with band energies, 3 runs (4 atoms, 1,024 k-points): from 3 s (bands at 72 k-points) to 5 s (bands at 320 k-points) on 4 vCPUs (AMD EPYC), summing to 12 s.", "BoltzTraP2, band interpolation and Boltzmann transport, 2 runs (4 atoms, 3 bands): 9 s (72 irreducible k-points) and 9 s (165 irreducible k-points) on 4 vCPUs (AMD EPYC).", "Together these used 2.0 vCPU-minutes."]}}